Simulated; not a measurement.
{"formula": "Cu2GeSe3", "space_group": "Cc", "property": "second-order optical susceptibility", "method": {"name": "r²SCAN perturbation theory to third order, for the electrons at low frequency with the ions held", "program": "The DFT code, with our own scripts for the figures over directions", "known_error": "The error of these figures isn't known, since our tests against measurement counted no such run."}, "notes": ["The response has local fields but no excitons, and keeps r²SCAN's own gap, which is about 0.1 eV on its k-mesh, though a mesh can miss the band edges.", "Copper's filled 3d levels lie too high in r²SCAN, which often makes the gap far too narrow, so the electrons' response may be several times too large.", "The remaining notes are on the crystal's structure and ground state.", "r²SCAN puts Cu's and Ag's filled d levels too high, so such a compound's gap is typically 0.6 to 1.1 eV too narrow, and can close."], "caution": "Some of these results are doubtful; see the notes after them.", "structure": {"cell": {"a": 6.784, "b": 11.822, "c": 6.826, "beta": 109.16}, "sites": [["Cu", "4a", 0, 0.0842, 0], ["Cu", "4a", 0.0117, 0.2521, 0.5025], ["Ge", "4a", 0.0228, 0.4129, 0.0196], ["Se", "4a", 0.3798, 0.0847, 0.1314], ["Se", "4a", 0.3851, 0.2498, 0.6321], ["Se", "4a", 0.3931, 0.4151, 0.1281]], "relaxed_in": "r²SCAN", "starting_structure": "a measured one from the Crystallography Open Database"}, "values": {"powder_d_pm_per_V": null, "largest_d_with_pump_and_harmonic_polarised_alike_pm_per_V": null}, "ground_state": {"method": "r²SCAN", "program": "dft", "energy_above_hull_meV_per_atom": 12, "magnetic_order": "none"}, "notes_on_the_results": {"notes": ["This run failed a check, so its figures are only in these notes, as calculated, and aren't given as values. In r²SCAN the gap is only 0.07 eV, under our limit of 0.3 eV, below which a response of third order may be far off. In r²SCAN the least direct gap is only 0.12 eV, under our limit of 0.7 eV, below which a response of third order depends strongly on the gap, and may not be converged.", "d = χ⁽²⁾/2 in pm/V, with x along a, y along b and z normal to both: d₃₃ = −11916, d₁₂ = −5941, d₁₁ = +4440, d₃₁ = −3892, d₁₃ = +3737, d₃₂ = +1320, and symmetry gives the rest.", "Kurtz and Perry's root mean square over orientations, as for a powder, is 7495 pm/V. With the pump and its harmonic polarised alike, d reaches 15037 pm/V, at θ = 28° from z and φ = 180° from x.", "The electrons' refractive index at low frequency is 4.412 for light polarised at θ = 80° from z and φ = 0° from x; 4.579 along b; 5.140 at θ = 10° from z and φ = 180° from x (x lies along a, and z is normal to a and b). Miller's ratio, the powder's d over the cube of the mean susceptibility of 21.3, is 0.778 pm/V. The run bounds its own numerical error at 35.1 pm/V in an entry of d."]}, "run_times": {"this_property": ["r²SCAN DFPT Raman tensors and χ⁽²⁾ with their ground state (12 atoms, 4×4×4 k-mesh, 891-point k-mesh for the density and further k-points of its own for the field's response): 53 min on 32 vCPUs (AMD EPYC)."]}}